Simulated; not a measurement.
{"formula": "Ta3V8W", "space_group": "P3m1", "property": "relaxed structure and formation energy", "method": {"name": "r²SCAN", "program": "dft", "known_error": "On alloys and other crystals with few anions or none in our tests, it missed measured formation enthalpies by 0.05 eV per atom and volumes by 1.5% on average. Its competing phases and elements may have used any of our builds. Put on one zero, their energies agreed within 0.13 meV per atom in nine of ten, but about one magnetic run in fifty ended in another state."}, "notes": ["A learned potential took the relaxation's first steps, and DFT finished it. No distortion of lower symmetry was looked for, except any that an order of spins or orbitals brings, so the crystal may be unstable against one.", "The values with spin–orbit coupling rest on a further run, with no atom moved. All the others leave it out.", "The hull is built from a list of measured and predicted phases of these elements, in the same method. Most of those were relaxed by a learned potential and then loosely by DFT, which in a few left the potential's cell as it was.", "In our tests the cohesive energies of 22 transition metals missed by 0.4 eV per atom on average, and a compound carries its elements' errors in proportion.", "The states at the Fermi level are averaged over about 0.1 eV.", "A label such as Ta1 counts that element's sites, in the structure's order.", "The formation energy is relative to bcc Ta, bcc V and bcc W.", "Our list of phases has no other structure of this formula, so none was compared."], "structure": {"cell": {"a": 5.032, "c": 8.043}, "sites": [["Ta", "1a", 0, 0, 0], ["Ta", "1a", 0, 0, 0.3782], ["Ta", "1b", "1/3", "2/3", 0.5037], ["V", "1c", "2/3", "1/3", 0.4401], ["V", "1c", "2/3", "1/3", 0.9393], ["V", "3d", 0.4972, 0.5028, 0.187], ["V", "3d", 0.8358, 0.1642, 0.692], ["W", "1b", "1/3", "2/3", 0.8787]], "relaxed_in": "r²SCAN", "before_relaxation": {"source": "a calculated one from the Alexandria database", "space_group": "P3m1", "cell": {"a": 5.055, "c": 8.089}, "sites": [["Ta", "1a", 0, 0, 0], ["Ta", "1a", 0, 0, 0.3782], ["Ta", "1b", "1/3", "2/3", 0.5037], ["V", "1c", "2/3", "1/3", 0.44], ["V", "1c", "2/3", "1/3", 0.9392], ["V", "3d", 0.497, 0.503, 0.1871], ["V", "3d", 0.836, 0.164, 0.6917], ["W", "1b", "1/3", "2/3", 0.8785]]}}, "values": {"formation_energy_eV_per_atom": -0.126, "energy_above_hull_meV_per_atom": 7, "cohesive_energy_eV_per_atom": 5.89, "band_gap_eV": 0.0, "states_at_fermi_level_per_eV_per_atom": 0.53, "unenhanced_sommerfeld_coefficient_mJ_per_K2_per_mol_of_atoms": 1.25, "density_g_per_cm3": 10.68, "volume_Å3_per_atom": 14.7, "magnetic_order": "none", "formation_energy_with_spin_orbit_eV_per_atom": -0.125, "band_gap_with_spin_orbit_eV": 0.0, "states_at_fermi_level_with_spin_orbit_per_eV_per_atom": 0.55, "dimensions_of_bonding": 3, "is_polar": true, "nearest_neighbours_Å": {"V–V": 2.47, "Ta–V": 2.86, "V–W": 2.86}, "neighbours": {"Ta1": "12 V (3 at 2.86, 6 at 2.93 and 3 at 2.95 Å), 1 Ta at 3.04 Å and 3 W at 3.06 Å", "Ta2": "12 V (3 at 2.90 and 9 at 2.95 Å) and 4 Ta (1 at 3.04 and 3 at 3.08 Å)", "Ta3": "12 V (3 at 2.92, 6 at 2.94 and 3 at 2.95 Å), 1 W at 3.02 Å and 3 Ta at 3.08 Å", "V1": "6 V (3 at 2.51 and 3 at 2.52 Å) and 6 Ta at 2.95 Å [icosahedron]", "V2": "6 V at 2.48 Å, 3 W at 2.95 Å and 3 Ta at 2.95 Å [icosahedron]", "V3": "6 V at 2.47 to 2.56 Å, 1 W at 2.86 Å and 5 Ta (1 at 2.92, 2 at 2.93 and 2 at 2.95 Å) [icosahedron]", "V4": "6 V (3 at 2.48, 1 at 2.51 and 2 at 2.55 Å), 4 Ta (1 at 2.86, 1 at 2.90 and 2 at 2.94 Å) and 2 W at 2.93 Å [icosahedron]", "W": "12 V (3 at 2.86, 6 at 2.93 and 3 at 2.95 Å) and 4 Ta (1 at 3.02 and 3 at 3.06 Å)"}, "lowest_mixture_of_other_formulas": [{"formula": "TaV2", "space_group": "P6_3/mmc", "share_of_atoms": 0.5, "formation_energy_eV_per_atom": -0.136, "structure_is_by_analogy": true}, {"formula": "TaV4W", "space_group": "F-43m", "share_of_atoms": 0.5, "formation_energy_eV_per_atom": -0.13, "structure_is_from": "OQMD"}], "energy_above_that_mixture_meV_per_atom": 7}, "notes_on_the_results": {"notes": ["The TaV₂ in the mixture lies 15 meV per atom below a measured form, which is in space group Fd-3m (COD 1527465).", "The relaxed crystal is itself among the listed phases, one from Alexandria.", "No lower state came from starting with parallel or opposed spins."]}, "run_times": {"relaxation_and_ground_state": ["The learned potential PET-OMat, first guess at the structure, which DFT may not use (12 atoms): 11 s on 4 vCPUs (AMD EPYC).", "r²SCAN single point, 13 runs (12 atoms): from 14 s (240 k-points, light settings) to 32 s (600 k-points) on 4 vCPUs (AMD EPYC), summing to 5.5 min.", "r²SCAN single point, 5 runs (spin-polarised, light settings): from 23 s to 58 s (both of those: 24 atoms, 144 k-points) on 16 vCPUs (AMD EPYC), summing to 3.1 min.", "r²SCAN relaxation (12 atoms, 288 k-points, 6 steps): 15 s on 16 vCPUs (AMD EPYC).", "r²SCAN single point with band energies (12 atoms, 288 k-points, bands at 173 k-points): 18 s on 16 vCPUs (AMD EPYC).", "r²SCAN single point with density of states (12 atoms, 144 k-points, 1,152-point k-mesh for the density of states): 19 s on 16 vCPUs (Intel Xeon).", "r²SCAN+SOC single point with density of states (12 atoms, 144 k-points, 1,152-point k-mesh for the density of states): 43 s on 16 vCPUs (AMD EPYC).", "Together these used 98 vCPU-minutes."]}}